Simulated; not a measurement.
{"series": "Guests making the same hops into vacancies of amorphous Ti₄₂Si₈N₅₀, in which only the guest changes", "guest": "Na", "host": "amorphous Ti₄₂Si₈N₅₀", "what": "One Na atom on a site of Ti, hopping into a vacancy of that site's element beside it. A real glass needn't diffuse by vacancies, which can close up, above all when it's warm.", "method": "Plane-wave PAW DFT in our DFT code, in neutral cells at the host's own lattice, with a Gaussian smearing of 0.1 eV and no vibrational terms. r²SCAN relaxed the atoms to about 0.025 eV/Å, and ran climbing-image elastic bands to 0.06, at the one k-point (¼, ¼, ¼) and without the program's default test that a top has only one unstable direction. Its energies are single points with a search for lower electronic states, on a shifted 2×2×2 mesh, with a smooth cutoff centred on 510 eV, and are extrapolated to no smearing. PBEsol and RPBE have the same structures, scaled to the host's volume in that functional, with no relaxation or search of their own, so a very low barrier can come out negative. They start from r²SCAN's state, or for a foreign guest from V to Ni afresh, with a moment on it.", "search": "The learned potential PET-MAD-S 1.6 tried 24 random vacancies, each with up to three of its nearest like atoms. 20 stayed open at both ends of a hop with a barrier, and each took its easiest such hop. r²SCAN ran 12 of them for the host's own atom, and these are among those that it confirmed. So they aren't a fair sample of all its sites, and probably favour that atom over a guest. A guest starts from that atom's band. The potential also relaxed three bowed paths for it, and r²SCAN ran the lowest that went another way, if that was about as low. Other neighbours' hops, and the vacancy's way back round the guest, weren't tried.", "definitions": "The substitution energy is that of exchanging a host atom for the guest, with both elements as reservoirs. It and the binding count from any lower state to which the host relaxed once its atom was put back (host_settled_by_eV). A vacancy's formation energy is against its own element too. The binding is positive where the guest makes the vacancy cheaper to form. The barrier is the path's top over its start. The activation over the host's own atom is the guest's barrier, less that atom's on the same hop and less the binding. An element's reference is its crystal, relaxed in each functional: body-centred cubic Na; hexagonal close-packed Ti. A rate is (kT/h) exp(−barrier/kT), with that prefactor assumed, for a guest that is already at the start. It ignores the hop back, and so is no rate of diffusion. Neighbours lie within 0.45 Å of the sum of the two covalent radii. Charges and volumes are Bader's, and are null where the program warned of unstable basins at or beside the guest, and for Be, whose charges proved erratic. Moments are Hirshfeld's, and in a host that is otherwise no magnet a small one on the cell alone may be an artefact. atoms_near lists those within 3.6 Å of the guest, by their x, y and z from it in Å. band is at the one k-point, and gives each image's distance of the guest from its start in Å, and its energy in eV. Of the other bands, an unfinished one was usually stopped as too high, so its top is no saddle, and one to no well ends under 0.05 eV below its top. band's_warnings are the program's own codes. estimated_change_at_a_relaxed_volume_eV comes from the pressures and the bulk modulus, and isn't included in any value.", "lab_check": "This sort of host hasn't been checked. In metallic glasses, changes between guests in the main method's mean activation over the host's own atom missed those in measured activation energies of diffusion by 105% of their size.", "known_errors": "Sites differ, and one guest's barriers in one host scatter by a median 60% of their mean. A missed path leaves a barrier too high. Twice as many bowed paths from another seed moved 48 barriers by a mean of 0.000 eV (0.0% of their mean size). Going from the one k-point to the mesh moved 1309 barriers of voids and vacancies by a mean of 0.05 eV (5% of their mean size), and a 3×3×3 mesh then moved 16 voids' barriers by a mean of 0.02 eV (1% of their mean size). VASP's r²SCAN, on the same structures, differed from 23 barriers by a mean of 0.005 eV (0.5% of their mean size). The test of a top's order left 13 voids' barriers unchanged, 12 of them in metallic glasses. Three more, in trial cells of nitrides, gave no comparison, as the repeat found a lower start. No larger cell was tried.", "the_host": {"cells": "3 periodic cells with no surface, chosen from four or five for a low energy and no strong Bragg peak, though so small a cell can be partly ordered or demixed. Learned potentials quenched them from the melt (NEP89, under 1 GPa, at about 100 and 400 K/ps; PET-MAD-S 1.6 at about 200 K/ps), with springs to keep hot anions from pairing. The learned PET-MAD-S 1.6 annealed each briefly and kept whichever of 560 or more local disturbances, swaps of unlike atoms among them, lowered it, and r²SCAN relaxed it to about zero stress. Such a glass can still settle further, and a deposited film can be more porous, less pure or crystalline.", "atoms_in_a_cell": {"N": 60, "Si": 10, "Ti": 50}, "in_r²SCAN_without_spin": {"density_g_cm3": 4.37, "one_cell's_rough_bulk_modulus_GPa": 180, "states_at_the_Fermi_level_per_eV_and_atom": 0.34, "mean_Bader_charges_e": {"N": -1.82, "Si": 1.97, "Ti": 1.79}}}, "over_the_hops": {"on_Ti_sites": {"substitution_energy_eV": {"count": 4, "mean": {"r²SCAN": 1.87, "PBEsol": 2.27, "RPBE": 1.89}, "r²SCAN's_range": [1.31, 2.41], "r²SCAN's_standard_error": 0.3, "methods'_agreement_beyond_0.05_eV": {"on_each_member's_sign": {"agree": 4, "disagree": 0}, "on_each_pair's_order": {"agree": 5, "disagree": 0, "too_close_to_tell": 1}}}, "activation_over_the_host's_own_atom_eV": {"count": 2, "mean": {"r²SCAN": -0.21, "PBEsol": -0.29, "RPBE": -0.25}, "r²SCAN's_range": [-0.62, 0.2], "r²SCAN's_standard_error": 0.41, "methods'_agreement_beyond_0.05_eV": {"on_each_member's_sign": {"agree": 2, "disagree": 0}, "on_each_pair's_order": {"agree": 1, "disagree": 0}}}}}, "hops": [{"hop": 1, "cell": 1, "between_sites_of": "Ti", "substitution_energy_eV": {"r²SCAN": 1.39, "PBEsol": 1.98, "RPBE": 1.48}, "activation_over_the_host's_own_atom_eV": {"r²SCAN": -0.62, "PBEsol": -0.95, "RPBE": -0.66}, "barrier_of_the_host's_own_atom_eV": {"r²SCAN": 1.4, "PBEsol": 1.41, "RPBE": 1.25}, "vacancy's_formation_energy_with_no_guest_eV": {"r²SCAN": 3.11, "PBEsol": 3.57, "RPBE": 2.77}, "in_r²SCAN": {"with_no_vacancy": {"distance_from_the_site_Å": 0.3, "neighbours": {"N": {"count": 6, "shortest_Å": 2.19, "mean_Å": 2.39}, "Si": {"count": 2, "shortest_Å": 2.85, "mean_Å": 2.88}, "Ti": {"count": 9, "shortest_Å": 2.81, "mean_Å": 3.22}}, "charge_e": 0.83, "volume_Å³": 6.9, "moment_μB": 0.0, "cell's_moment_μB": 0.5}, "at_the_start": {"neighbours": {"N": {"count": 4, "shortest_Å": 2.22, "mean_Å": 2.27}, "Si": {"count": 2, "shortest_Å": 3.0, "mean_Å": 3.02}, "Ti": {"count": 8, "shortest_Å": 2.99, "mean_Å": 3.26}}, "charge_e": 0.83, "volume_Å³": 7.4, "moment_μB": 0.0, "cell's_moment_μB": 0.9, "atoms_near": "N -1.31 -1.63 0.74; N -0.64 0.31 -2.13; N 0.56 1.61 1.50; N 2.06 -1.08 0.09; N 1.83 1.83 -1.12; Ti -1.03 -0.11 2.80; Si 1.71 2.41 0.51; Ti 2.69 0.11 -1.37; Ti 0.22 1.94 -2.32; Si -0.95 2.46 1.50; N -1.21 2.79 -0.16; N -2.25 1.35 1.80; Ti 1.57 -2.66 -0.95; Ti -2.99 -1.27 -0.07; Ti -0.13 -1.27 -3.08; N 1.78 -1.29 -2.52; Ti -1.14 -3.34 -0.16"}, "at_the_top": {"neighbours": {"N": {"count": 4, "shortest_Å": 2.13, "mean_Å": 2.32}, "Ti": {"count": 8, "shortest_Å": 2.7, "mean_Å": 3.29}}, "charge_e": 0.83, "volume_Å³": 7.8, "moment_μB": 0.0, "cell's_moment_μB": 0.9, "atoms_near": "N 1.82 -0.64 -0.89; N -1.73 -1.21 -0.35; N 0.19 2.17 0.60; Ti -1.51 0.64 2.14; N -0.63 -1.20 2.39; N 2.19 -0.33 2.14; Ti 3.11 0.01 0.30; Ti 1.17 -2.16 -1.92; N -1.05 0.86 -2.93; Si 1.35 2.96 -0.39; Ti 2.28 0.64 -2.29; Si -1.31 3.02 0.58; N -2.63 1.93 0.90; Ti 1.35 2.07 2.33; N 1.48 2.39 -2.00; Ti -1.57 -2.89 -1.18; Ti -2.40 -2.03 1.63; N -0.35 1.79 3.05"}, "moving_most_across_the_top": "the guest", "at_the_end": {"neighbours": {"N": {"count": 5, "shortest_Å": 2.11, "mean_Å": 2.33}, "Ti": {"count": 10, "shortest_Å": 2.67, "mean_Å": 3.24}}, "charge_e": 0.83, "volume_Å³": 7.1, "moment_μB": 0.0, "cell's_moment_μB": 0.0}, "jump_Å": 2.04, "neighbours_left_behind": 6, "other_atoms_that_moved_over_1_Å": [], "band": [[0.0, 0.0], [0.2, 0.07], [0.7, 0.38], [1.1, 0.55], [1.4, 0.53], [1.8, 0.4], [2.0, 0.37]], "moved_with_spin": false, "rise_in_the_cell's_pressure_from_start_to_top_GPa": 0.44, "estimated_change_at_a_relaxed_volume_eV": {"barrier": -0.01}}}, {"hop": 2, "cell": 1, "between_sites_of": "Ti", "no_binding": "Beside the vacancy the guest led to an arrangement that is lower for the host's own atom too, and that gain would count as binding.", "doubts": ["Some of these results are doubtful; see the notes after them."], "substitution_energy_eV": {"r²SCAN": 2.41, "PBEsol": 2.87, "RPBE": 2.53}, "barrier_of_the_host's_own_atom_eV": {"r²SCAN": 1.17, "PBEsol": 1.16, "RPBE": 1.02}, "in_r²SCAN": {"with_no_vacancy": {"distance_from_the_site_Å": 0.4, "neighbours": {"N": {"count": 6, "shortest_Å": 2.14, "mean_Å": 2.38}, "Si": {"count": 1, "shortest_Å": 2.69, "mean_Å": 2.69}, "Ti": {"count": 7, "shortest_Å": 2.44, "mean_Å": 2.9}}, "charge_e": 0.8, "volume_Å³": 6.5, "moment_μB": 0.0}, "at_the_start": {"neighbours": {"N": {"count": 5, "shortest_Å": 2.09, "mean_Å": 2.32}, "Si": {"count": 1, "shortest_Å": 2.94, "mean_Å": 2.94}, "Ti": {"count": 9, "shortest_Å": 2.46, "mean_Å": 3.17}}, "charge_e": 0.81, "volume_Å³": 6.9, "moment_μB": 0.0, "atoms_near": "N -0.38 0.92 -1.84; N -0.19 -2.19 -0.22; N -1.71 1.19 0.92; N 2.29 0.29 0.53; Ti 1.56 -1.59 1.06; N -0.03 -1.46 2.24; Ti -1.29 2.23 -0.78; Ti -1.73 -0.46 2.26; Si 2.53 0.98 -1.12; N 0.53 2.92 0.28; Ti -0.48 2.36 1.93; Ti -1.71 -2.35 -1.39; Ti -1.86 0.27 -2.88; Ti 2.27 2.26 1.24"}, "at_the_top": {"neighbours": {"N": {"count": 4, "shortest_Å": 2.03, "mean_Å": 2.36}, "Si": {"count": 1, "shortest_Å": 2.75, "mean_Å": 2.75}, "Ti": {"count": 7, "shortest_Å": 2.51, "mean_Å": 3.12}}, "charge_e": 0.82, "volume_Å³": 7.6, "moment_μB": 0.0, "atoms_near": "N -0.68 1.42 -1.28; N -0.71 -1.95 0.63; N 2.02 0.71 1.16; Ti 1.31 -1.13 1.82; Si 2.31 1.41 -0.49; N -1.89 1.47 1.48; Ti -2.08 -2.00 -0.73; Ti -1.56 2.58 -0.12; N -1.33 -1.22 -2.50; N -0.27 -1.07 2.97; Ti -2.16 0.68 -2.25; Ti 0.44 1.76 -2.71; Ti -1.95 -0.08 2.82; Ti 0.36 -3.43 0.07; N 0.26 3.33 0.89; N 1.39 -2.85 -1.70"}, "moving_most_across_the_top": "the guest", "at_the_end": {"neighbours": {"N": {"count": 5, "shortest_Å": 2.23, "mean_Å": 2.35}, "Si": {"count": 1, "shortest_Å": 2.77, "mean_Å": 2.77}, "Ti": {"count": 10, "shortest_Å": 2.88, "mean_Å": 3.06}}, "charge_e": 0.81, "volume_Å³": 6.8, "moment_μB": 0.0}, "jump_Å": 2.29, "neighbours_left_behind": 8, "other_atoms_that_moved_over_1_Å": [], "band": [[0.0, 0.0], [0.1, 0.02], [0.4, 0.14], [0.8, 0.23], [1.1, 0.16], [1.4, -0.13], [1.7, -0.4], [1.9, -0.7], [2.2, -0.91], [2.3, -0.94]], "other_bands'_tops_eV": ["0.23"], "moved_with_spin": false, "rise_in_the_cell's_pressure_from_start_to_top_GPa": 0.36, "estimated_change_at_a_relaxed_volume_eV": {"barrier": -0.01}}, "notes_on_the_results": {"doubts": ["At the start, a host atom lies over 1 Å from its place in the hop of the host's own atom."]}}, {"hop": 3, "cell": 2, "between_sites_of": "Ti", "no_barrier": "The guest hardly rests at its start, as its path rises by under 0.05 eV, on the band or in the single points.", "doubts": ["Some of these results are doubtful; see the notes after them."], "substitution_energy_eV": {"r²SCAN": 2.37, "PBEsol": 2.67, "RPBE": 2.34}, "barrier_of_the_host's_own_atom_eV": {"r²SCAN": 0.87, "PBEsol": 0.89, "RPBE": 0.82}, "vacancy's_formation_energy_with_no_guest_eV": {"r²SCAN": 3.94, "PBEsol": 4.28, "RPBE": 3.41}, "in_r²SCAN": {"with_no_vacancy": {"distance_from_the_site_Å": 0.5, "neighbours": {"N": {"count": 6, "shortest_Å": 2.25, "mean_Å": 2.44}, "Ti": {"count": 11, "shortest_Å": 2.72, "mean_Å": 3.22}}, "charge_e": 0.84, "volume_Å³": 7.3, "moment_μB": 0.0, "cell's_moment_μB": 1.0}, "at_the_start": {"neighbours": {"N": {"count": 5, "shortest_Å": 2.2, "mean_Å": 2.45}, "Ti": {"count": 10, "shortest_Å": 2.95, "mean_Å": 3.29}}, "charge_e": 0.85, "volume_Å³": 8.1, "moment_μB": 0.0, "atoms_near": "N 0.80 -0.14 2.05; N -2.06 -0.44 -0.76; N 0.56 -1.35 -1.94; N -0.90 1.86 1.62; N 1.85 1.97 0.29; Ti 2.39 0.47 1.67; Ti -1.12 -0.91 -2.63; N -0.75 -2.98 0.40; Ti 0.29 3.04 0.62; N 3.09 -0.47 -0.08; Ti 2.69 1.13 -1.21; Ti -0.67 0.56 3.12; N -0.08 3.01 -1.27; Ti -2.44 -2.18 -0.40; Ti -2.82 1.47 1.43; Ti 2.46 -1.64 -1.87; Ti 0.12 -3.26 -1.35"}}, "notes_on_the_results": {"doubts": ["At the start, a host atom lies over 1 Å from its place in the hop of the host's own atom."]}}, {"hop": 4, "cell": 3, "between_sites_of": "Ti", "doubts": ["Some of these results are doubtful; see the notes after them."], "substitution_energy_eV": {"r²SCAN": 1.31, "PBEsol": 1.57, "RPBE": 1.2}, "barrier_of_the_host's_own_atom_eV": {"r²SCAN": 0.74, "PBEsol": 0.69, "RPBE": 0.67}, "vacancy's_formation_energy_with_no_guest_eV": {"r²SCAN": 3.92, "PBEsol": 4.15, "RPBE": 3.42}, "in_r²SCAN": {"with_no_vacancy": {"distance_from_the_site_Å": 0.4, "neighbours": {"N": {"count": 4, "shortest_Å": 2.29, "mean_Å": 2.46}, "Si": {"count": 1, "shortest_Å": 3.0, "mean_Å": 3.0}, "Ti": {"count": 8, "shortest_Å": 3.14, "mean_Å": 3.29}}, "charge_e": 0.84, "volume_Å³": 8.2, "moment_μB": 0.0}, "at_the_start": {"neighbours": {"N": {"count": 4, "shortest_Å": 2.13, "mean_Å": 2.37}, "Si": {"count": 2, "shortest_Å": 2.93, "mean_Å": 3.02}, "Ti": {"count": 6, "shortest_Å": 2.88, "mean_Å": 3.35}}, "charge_e": 0.84, "volume_Å³": 8.0, "moment_μB": 0.0, "atoms_near": "N 0.65 -2.03 0.09; N -1.94 -0.72 -1.24; N 1.49 1.74 0.79; N -0.47 0.77 2.35; Ti -0.42 2.45 1.46; Si -0.51 2.18 -1.90; Si -2.70 -1.55 0.03; N 2.86 -0.44 -1.15; Ti 2.47 -2.07 0.20; N -2.63 -1.04 1.66; Ti 3.26 0.98 0.30; Ti 1.51 3.05 -0.61; Ti -2.37 0.69 2.42; Si 0.44 -3.38 -0.86; N -0.57 3.46 -0.50; N -2.54 2.23 1.09"}, "at_the_top": {"neighbours": {"N": {"count": 4, "shortest_Å": 2.15, "mean_Å": 2.38}, "Si": {"count": 2, "shortest_Å": 3.11, "mean_Å": 3.12}, "Ti": {"count": 6, "shortest_Å": 2.91, "mean_Å": 3.35}}, "charge_e": 0.84, "volume_Å³": 8.2, "moment_μB": 0.0, "cell's_moment_μB": 0.0, "atoms_near": "N 0.65 -2.04 0.18; N -1.95 -0.74 -1.15; N 1.46 1.72 0.85; N -0.48 0.75 2.45; Ti -0.43 2.41 1.56; N 2.85 -0.46 -1.07; Si -0.57 2.37 -1.92; Si -2.70 -1.58 0.10; Ti 2.48 -2.08 0.30; N -2.65 -1.07 1.74; Ti 3.25 0.94 0.38; Ti 1.51 3.03 -0.53; N -0.57 3.42 -0.45; Si 0.44 -3.40 -0.76; Ti -2.39 0.65 2.50; N -2.54 2.20 1.17"}, "moving_most_across_the_top": "Si, 3.1 Å from the guest", "at_the_end": {"neighbours": {"N": {"count": 4, "shortest_Å": 2.23, "mean_Å": 2.36}, "Ti": {"count": 6, "shortest_Å": 3.13, "mean_Å": 3.34}}, "charge_e": 0.86, "volume_Å³": 8.8, "moment_μB": 0.0}, "jump_Å": 2.41, "neighbours_left_behind": 8, "other_atoms_that_moved_over_1_Å": [], "band": [[0.0, 0.0], [0.1, 0.09], [0.1, -0.43], [0.1, -0.53], [0.3, -0.75], [0.3, -1.24], [1.1, -1.2], [2.1, -1.23], [2.2, -0.91], [2.4, -0.81], [2.4, -0.73]], "band's_warnings": ["neb_end_point"], "moved_with_spin": false, "rise_in_the_cell's_pressure_from_start_to_top_GPa": 0.11, "estimated_change_at_a_relaxed_volume_eV": {"barrier": -0.01}}, "notes_on_the_results": {"doubts": ["The motion across the top is chiefly that of other atoms, so the barrier of the hopping atom's own step may differ.", "Between its ends the band dips 0.5 eV below both, so the barrier isn't that of leaving the lowest state on the way.", "For the host's own atom: The motion across the top is chiefly that of other atoms, so the barrier of the hopping atom's own step may differ."]}}], "run_times": ["r²SCAN relaxations and elastic bands in our DFT code, for a hop into a vacancy, 4 runs (119 atoms): 31 to 42 s each on one H200.", "searches for lower electronic states, and single points in r²SCAN, PBEsol and RPBE, in our DFT code, 6 runs (119 to 120 atoms): 40 to 140 s each on one H200.", "a search for paths on the learned potential PET-MAD-S 1.6, 4 runs (119 atoms): 208 to 505 s each on 4 vCPUs (Intel Xeon).", "r²SCAN relaxations and elastic bands in our DFT code, for a hop into a vacancy, 4 runs (119 atoms): 26 to 46 s each on one H100.", "searches for lower electronic states, and single points in r²SCAN, PBEsol and RPBE, in our DFT code, 9 runs (119 to 120 atoms): 37 to 155 s each on one H100.", "r²SCAN relaxations in our DFT code, of a guest on the host's site, 4 runs (120 atoms): 115 to 301 s each on 8 vCPUs (AMD EPYC, Intel Xeon).", "r²SCAN relaxation of an element's crystal in our DFT code, 2 runs (1 to 2 atoms): 8 to 12 s each on 8 vCPUs (AMD EPYC).", "PBEsol relaxation of an element's crystal in our DFT code, 2 runs (1 to 2 atoms): 6 to 8 s each on 8 vCPUs (AMD EPYC).", "RPBE relaxation of an element's crystal in our DFT code, 2 runs (1 to 2 atoms): 7 to 8 s each on 8 vCPUs (AMD EPYC)."]}